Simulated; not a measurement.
{"formula": "Tl2PuF6", "space_group": "P4_2/mnm", "property": "magnetic ground state among collinear orders", "method": {"name": "r²SCAN", "program": "dft", "known_error": "On compounds of Ce, Yb and the actinides in our tests, it told rightly whether a magnet has a net moment or is an antiferromagnet in 29 of 41, and gave moments to 30 of 43 that have no magnetic order."}, "notes": ["The moments are spins alone, and a site's is that within a sphere whose radius is about 0.4 of its atom's shortest bond.", "The values with spin–orbit coupling rest on a further run, with no atom moved and the spins started along c. All the others leave it out. A small change in an actinide's spin doesn't show that the coupling matters little.", "A partly filled 5f shell has several states in r²SCAN, and a calculation can end in one that is up to 0.1 eV per atom above the lowest, with another gap and another ranking of the magnetic orders.", "The moments on plutonium are the spins alone, without the orbital moment, which opposes the spin and is usually as large or larger. The real moments on plutonium, and their order, may be quite different, or they may vanish.", "r²SCAN puts the filled 5f levels of plutonium too high and the empty ones too low, so the real gap may be much wider than r²SCAN's, as it was by 1.5 to 2 eV in our tests of three dioxides."], "caution": "Some of these results are doubtful; see the notes after them.", "structure": {"cell": {"a": 5.743, "c": 12.399}, "sites": [["Tl", "4e", 0, 0, 0.3348], ["Pu", "2a", 0, 0, 0], ["F", "4f", 0.2681, 0.2681, 0], ["F", "8j", 0.3255, 0.3255, 0.3686]], "relaxed_in": "r²SCAN", "starting_structure": "a calculated one from the Alexandria database"}, "values": {"magnetic_order": "ferromagnetic", "kind_of_order_is_decided_in_this_method": false, "net_moment_μB_per_formula_unit": 4.0, "magnetisation_T": 0.23, "site_moments_μB": {"Pu": 3.51}, "with_spin_orbit": {"sizes_of_spin_moments_μB": {"Pu": 3.35}, "net_spin_moment_μB_per_formula_unit": 3.84}, "without_it_on_the_same_k_points": {"sizes_of_spin_moments_μB": {"Pu": 3.51}, "net_spin_moment_μB_per_formula_unit": 4.0}, "list_of_orders": [{"order": "spins opposed in half of the Pu–Pu pairs at 5.74 Å and half at 7.41 Å", "energy_meV_per_magnetic_atom": 0.0}, {"order": "parallel spins", "energy_meV_per_magnetic_atom": 0}, {"order": "spins opposed in all of the Pu–Pu pairs at 5.74 Å and half at 7.41 Å", "energy_meV_per_magnetic_atom": 0.0}, {"order": "spins opposed in none of the Pu–Pu pairs at 5.74 Å and half at 7.41 Å", "energy_meV_per_magnetic_atom": 0.1}]}, "ground_state": {"method": "r²SCAN", "program": "dft", "energy_above_hull_meV_per_atom": 65}, "notes_on_the_results": {"notes": ["By their coarse meshes of k-points, the list's energies can be several meV off.", "The lowest orders that were compared lie within 1 meV per magnetic atom of each other, so in this method the crystal would order only below about 10 K, if at all, unless other pairs of spins couple more strongly.", "The crystal lies 65 meV per atom above another structure of this formula, one built by analogy with a form of Tl₂NpF₆, in space group Cmcm.", "The magnetic order is undecided, since the lowest states are too close to rank with confidence. One of them has opposed spins and no net moment, and the values are for another.", "This is the lowest state found from five collinear starts. The list's distances and energies, per Pu, are from rougher runs with fewer k-points, on the structure relaxed from parallel spins. With the full k-points, and relaxed only where that promised a gain, the best other state lies within 0.1 meV per Pu of it. The list leaves out further states, from +0.2 up."]}}